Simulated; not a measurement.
{"formula": "AgNiTe", "space_group": "F-43m", "property": "Bader charges", "method": {"name": "r²SCAN, with Bader's analysis of the density", "program": "our DFT code", "known_error": "In our tests on over 100 crystals, our DFT code's and VASP's mean charges of an element differed by 0.01 e in the median, and by about 0.3 e at most, in perchlorates, where our DFT code's match a calculation with all the electrons."}, "notes": ["A Bader charge is not an oxidation state: in a salt it's usually smaller, and in an alloy it also counts how the atoms share the space.", "Our own script averages the atoms' charges, and gives any maximum of the density on a bond between two like atoms of a non-metal or metalloid to those atoms.", "Electrons between the atoms, as in an electride, count as an atom's unless the density has a maximum there.", "The values leave out spin–orbit coupling."], "structure": {"cell": {"a": 6.103}, "sites": [["Ag", "4a", 0, 0, 0], ["Ni", "4c", 0.25, 0.25, 0.25], ["Te", "4b", 0.5, 0.5, 0.5]], "relaxed_in": "r²SCAN", "starting_structure": "a calculated one from the Open Quantum Materials Database"}, "values": {"mean_charges_e": {"Ag": 0.09, "Ni": 0.07, "Te": -0.16}, "mean_basin_volumes_Å3": {"Ag": 18.3, "Ni": 12.5, "Te": 26.0}}, "ground_state": {"method": "r²SCAN", "program": "our DFT code", "energy_above_hull_meV_per_atom": 111, "magnetic_order": "none"}, "run_times": {"this_property": ["Our DFT code, r²SCAN single point with Bader charges (3 atoms, 16×16×16 k-mesh): 11 s on 4 vCPUs (AMD EPYC)."]}}